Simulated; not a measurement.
{"formula": "C12H8MnN2Se3Sn", "space_group": "P-1", "property": "electric field gradients and quadrupole couplings", "method": {"name": "r²SCAN+rVV10", "program": "dft", "known_error": "In our tests on 74 crystals, none a known magnet or with a U, 83 quadrupole couplings lay typically 10% from the measured ones, but small ones can be far off, and in four salts with nearly degenerate d orbitals Fe's Mössbauer splittings were mostly 1.6 to 3 times too large."}, "notes": ["The gradients are for atoms at rest. Vzz is the tensor's principal value of largest size. A coupling is the size of eQVzz/h, for the isotope's tabulated quadrupole moment Q (Stone, IAEA, INDC(NDS)-0833, 2021). A site's number counts its element's sites in the structure's order.", "Spin–orbit coupling is left out, which can move the gradients at and beside Sn. In our tests it moved some heavy elements' by next to nothing, and Bi's in Bi₂Se₃ by over half.", "The gradients are those of the magnetic state, whose order, uneven filling of the orbitals or slight distortion can give a site a gradient or an asymmetry that the structure's symmetry forbids. Where it makes a site's atoms differ, the largest is given. An NQR line leaves out the hyperfine field of that order, which would split it.", "Our tests had no ²H, and no ¹⁴N in a molecule. Where water or a CH₃, NH₃ or NH₄ group turns, a measured coupling is an average, and can be far smaller.", "The remaining notes are on the crystal's structure and ground state.", "Without a U, the gap in r²SCAN+rVV10 of a compound with moments on an open d shell can be several times too narrow.", "r²SCAN+rVV10 can choose the wrong magnetic order, or give one to a crystal that really has none."], "caution": "Some of these results are doubtful; see the notes after them.", "structure": {"cell": {"a": 9.719, "b": 10.041, "c": 10.085, "alpha": 117.22, "beta": 112, "gamma": 96.56}, "sites": [["N", "2i", 0.0287, 0.1584, 0.4112], ["N", "2i", 0.1837, 0.3298, 0.7548], ["H", "2i", 0.0892, 0.1276, 0.9953], ["H", "2i", 0.1106, 0.7818, 0.1479], ["H", "2i", 0.1325, 0.8823, 0.8168], ["H", "2i", 0.2277, 0.5197, 0.9843], ["H", "2i", 0.3209, 0.8325, 0.4197], ["H", "2i", 0.4349, 0.4569, 0.1587], ["H", "2i", 0.4633, 0.9894, 0.7345], ["H", "2i", 0.5038, 0.2197, 1.0116], ["Mn", "2i", 0.0156, 0.3878, 0.5866], ["Sn", "2i", 0.3174, 0.5206, 0.458], ["C", "2i", 0.0216, 0.0621, 0.8576], ["C", "2i", 0.0472, 0.9255, 0.7581], ["C", "2i", 0.0888, 0.8879, 0.2218], ["C", "2i", 0.1369, 0.1092, 0.4905], ["C", "2i", 0.1729, 0.9746, 0.4005], ["C", "2i", 0.2198, 0.2008, 0.6728], ["C", "2i", 0.2601, 0.4171, 0.9235], ["C", "2i", 0.2934, 0.9342, 0.4923], ["C", "2i", 0.3363, 0.1558, 0.76], ["C", "2i", 0.372, 0.0212, 0.6655], ["C", "2i", 0.3757, 0.3806, 0.0208], ["C", "2i", 0.4136, 0.2496, 0.939], ["Se", "2i", 0.0949, 0.4828, 0.2047], ["Se", "2i", 0.2272, 0.6357, 0.6779], ["Se", "2i", 0.4107, 0.2844, 0.4298]], "relaxed_in": "r²SCAN+rVV10", "starting_structure": "a measured one from the Crystallography Open Database"}, "values": {"sites": {"N1": {"Vzz_1e21_V_per_m2": -6.85, "asymmetry": 0.06, "isotope": "14N", "quadrupole_coupling_size_MHz": 3.39, "highest_NQR_line_MHz": 2.59}, "N2": {"Vzz_1e21_V_per_m2": -7.25, "asymmetry": 0.11, "isotope": "14N", "quadrupole_coupling_size_MHz": 3.58, "highest_NQR_line_MHz": 2.78}, "H1": {"Vzz_1e21_V_per_m2": 2.83, "asymmetry": 0.05, "isotope": "2H", "quadrupole_coupling_size_MHz": 0.196, "highest_NQR_line_MHz": 0.149}, "H2": {"Vzz_1e21_V_per_m2": 2.8, "asymmetry": 0.04, "isotope": "2H", "quadrupole_coupling_size_MHz": 0.193, "highest_NQR_line_MHz": 0.147}, "H3": {"Vzz_1e21_V_per_m2": 2.77, "asymmetry": 0.07, "isotope": "2H", "quadrupole_coupling_size_MHz": 0.191, "highest_NQR_line_MHz": 0.147}, "H4": {"Vzz_1e21_V_per_m2": 2.79, "asymmetry": 0.08, "isotope": "2H", "quadrupole_coupling_size_MHz": 0.193, "highest_NQR_line_MHz": 0.148}, "H5": {"Vzz_1e21_V_per_m2": 2.82, "asymmetry": 0.08, "isotope": "2H", "quadrupole_coupling_size_MHz": 0.195, "highest_NQR_line_MHz": 0.15}, "H6": {"Vzz_1e21_V_per_m2": 2.83, "asymmetry": 0.05, "isotope": "2H", "quadrupole_coupling_size_MHz": 0.196, "highest_NQR_line_MHz": 0.149}, "H7": {"Vzz_1e21_V_per_m2": 2.84, "asymmetry": 0.07, "isotope": "2H", "quadrupole_coupling_size_MHz": 0.196, "highest_NQR_line_MHz": 0.15}, "H8": {"Vzz_1e21_V_per_m2": 2.77, "asymmetry": 0.05, "isotope": "2H", "quadrupole_coupling_size_MHz": 0.191, "highest_NQR_line_MHz": 0.146}, "Mn": {"Vzz_1e21_V_per_m2": 3.93, "asymmetry": 0.27, "Vzz_axis": "at 88° to its shortest bond (to N)", "isotope": "55Mn", "quadrupole_coupling_size_MHz": 31.4, "highest_NQR_line_MHz": 9.28}, "Sn": {"Vzz_1e21_V_per_m2": 7.82, "asymmetry": 0.95}, "C1": {"Vzz_1e21_V_per_m2": 3.07, "asymmetry": 0.14}, "C2": {"Vzz_1e21_V_per_m2": 3.37, "asymmetry": 0.71}, "C3": {"Vzz_1e21_V_per_m2": 4.04, "asymmetry": 0.14}, "C4": {"Vzz_1e21_V_per_m2": -2.23, "asymmetry": 0.97}, "C5": {"Vzz_1e21_V_per_m2": 2.85, "asymmetry": 0.15}, "C6": {"Vzz_1e21_V_per_m2": 2.15, "asymmetry": 0.98}, "C7": {"Vzz_1e21_V_per_m2": 3.34, "asymmetry": 0.67}, "C8": {"Vzz_1e21_V_per_m2": 3.04, "asymmetry": 0.37}, "C9": {"Vzz_1e21_V_per_m2": 2.91, "asymmetry": 0.13}, "C10": {"Vzz_1e21_V_per_m2": 2.89, "asymmetry": 0.38}, "C11": {"Vzz_1e21_V_per_m2": 3.07, "asymmetry": 0.13}, "C12": {"Vzz_1e21_V_per_m2": 3.87, "asymmetry": 0.15}, "Se1": {"Vzz_1e21_V_per_m2": 34.8, "asymmetry": 0.23}, "Se2": {"Vzz_1e21_V_per_m2": 27.3, "asymmetry": 0.18}, "Se3": {"Vzz_1e21_V_per_m2": -33.5, "asymmetry": 0.47}}}, "ground_state": {"method": "r²SCAN+rVV10", "program": "dft", "energy_above_hull_meV_per_atom": 157, "magnetic_order": "antiferromagnetic"}, "notes_on_the_results": {"notes": ["By Löwdin's projections, Mn's d orbitals hold 5.31 electrons, and dxy + dx²−y² − (dxz + dyz)/2 − dz² is +0.02, with z along the axis of Vzz. These counts move charge from anions to cations, so they compare only between sites with like neighbours, and to about 0.03 electron. A positive imbalance makes Vzz more positive, but uneven p orbitals, which aren't counted, often outweigh it.", "Where the asymmetry is near 1, Vzz's sign and axis say little."]}, "run_times": {"this_property": ["r²SCAN+rVV10 single point with electric field gradients (54 atoms, 4×4×4 k-mesh, spin-polarised): 3.6 min on 16 vCPUs (AMD EPYC).", "r²SCAN+rVV10 single point (54 atoms, 4×4×4 k-mesh, spin-polarised): 5.2 min on 16 vCPUs (AMD EPYC).", "Together these used 2.3 vCPU-hours."]}}